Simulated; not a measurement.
{"formula": "Ba9Bi3N2", "space_group": "P-3m1", "property": "relaxed structure and formation energy", "method": {"name": "r²SCAN+rVV10", "program": "our DFT code"}, "notes": ["A learned potential took the relaxation's first steps, and DFT finished it. No distortion of lower symmetry was looked for, except any that an order of spins or orbitals brings, so the crystal may be unstable against one.", "The values with spin–orbit coupling rest on a further run, with no atom moved and the spins started along c. All the others leave it out. In our tests on six compounds, our DFT code and VASP differed by 0.01 eV per atom on average in the coupling's effect on the formation energy.", "The hull is built from a list of measured and predicted phases of these elements, in the same method. Most of those were relaxed by a learned potential and then loosely by DFT, which in a few left the potential's cell as it was.", "Without spin–orbit coupling, which lowers free atoms of Tl, Pb, Bi and Po, the cohesive energy is too high.", "The states at the Fermi level are averaged over about 0.1 eV.", "A label such as Ba1 counts that element's sites, in the structure's order.", "The formation energy is relative to bcc Ba, rhombohedral Bi and N₂ molecules.", "Our list of phases has no other structure of this formula, so none was compared.", "r²SCAN+rVV10 can give a metal moments that are too large, or that the real one lacks, and can choose the wrong order."], "values": {"formation_energy_eV_per_atom": -0.94, "energy_above_hull_meV_per_atom": 57, "cohesive_energy_eV_per_atom": 3.6, "band_gap_eV": 0.0, "states_at_fermi_level_per_eV_per_atom": 0.52, "unenhanced_sommerfeld_coefficient_mJ_per_K2_per_mol_of_atoms": 1.22, "density_g_per_cm3": 6.27, "volume_Å3_per_atom": 35.78, "magnetic_order": "ferromagnetic", "kind_of_order_is_decided_in_this_method": true, "net_moment_μB_per_formula_unit": 1.03, "formation_energy_with_spin_orbit_eV_per_atom": -0.925, "band_gap_with_spin_orbit_eV": 0.0, "states_at_fermi_level_with_spin_orbit_per_eV_per_atom": 0.52, "dimensions_of_bonding": 3, "is_polar": false, "nearest_neighbours_Å": {"Ba–N": 2.57, "Ba–Bi": 3.87}, "neighbours": {"Ba1": "2 N at 2.83 Å (180° apart), 8 Ba (4 at 3.80 and 4 at 3.89 Å) and 4 Bi (2 at 3.89 and 2 at 3.90 Å)", "Ba2": "1 N at 2.57 Å, 4 Ba (2 at 3.76 and 2 at 3.80 Å) and 4 Bi (1 at 3.87, 2 at 3.89 and 1 at 3.93 Å)", "Bi1": "12 Ba (6 at 3.87 and 6 at 3.89 Å) [cuboctahedron]", "Bi2": "12 Ba (6 at 3.89, 3 at 3.90 and 3 at 3.93 Å) [cuboctahedron]", "N": "6 Ba (3 at 2.57 and 3 at 2.83 Å) [NBa₆ octahedron, uneven bonds, angles 87 to 94°]"}, "lowest_mixture_of_other_formulas": [{"formula": "Ba3BiN", "space_group": "P6_3/mmc", "share_of_atoms": 0.714, "formation_energy_eV_per_atom": -1.087, "structure_is_from": "the Materials Project"}, {"formula": "Ba5Bi3", "space_group": "P6_3/mcm", "share_of_atoms": 0.191, "formation_energy_eV_per_atom": -1.155, "structure_is_from": "the Materials Project"}, {"formula": "Ba", "share_of_atoms": 0.095}], "energy_above_that_mixture_meV_per_atom": 57}, "structure": {"cell": {"a": 7.779, "c": 9.558}, "sites": [["Ba", "3e", 0.5, 0, 0], ["Ba", "6i", 0.1722, 0.8278, 0.3241], ["Bi", "1a", 0, 0, 0], ["Bi", "2d", "1/3", "2/3", 0.6662], ["N", "2d", "1/3", "2/3", 0.181]], "relaxed_in": "r²SCAN+rVV10", "before_relaxation": {"source": "a calculated one from the Alexandria database", "space_group": "P-3m1", "cell": {"a": 7.945, "c": 9.768}, "sites": [["Ba", "3e", 0.5, 0, 0], ["Ba", "6i", 0.173, 0.827, 0.324], ["Bi", "1a", 0, 0, 0], ["Bi", "2d", "1/3", "2/3", 0.6668], ["N", "2d", "1/3", "2/3", 0.1798]]}}, "notes_on_the_results": {"on_the_method": {"known_error": "On compounds with a large volume per atom in our tests, it missed measured formation enthalpies by 0.06 eV per atom and volumes by 1.7% on average. Its competing phases and elements may have used any of our builds. Put on one zero, their energies agreed within 0.13 meV per atom in nine of ten, but about one magnetic run in fifty ended in another state."}}, "run_times": {"relaxation_and_ground_state": ["The learned potential PET-MAD, first guess at the structure, which DFT may not use (14 atoms): 14 s on 4 vCPUs (Intel Xeon).", "Our DFT code, r²SCAN+rVV10 single point, 2 runs (14 atoms): 17 s (100 k-points, light settings) and 22 s (18 k-points, spin-polarised) on 4 vCPUs (AMD EPYC).", "Our DFT code, r²SCAN+rVV10 single point, 8 runs (spin-polarised, light settings): from 10 s to 40 s (both of those: 14 atoms, 100 k-points) on 16 vCPUs (AMD EPYC), summing to 2.3 min.", "Our DFT code, r²SCAN+rVV10 relaxation, 4 runs (14 atoms): from 18 s (243 k-points, 3 steps) to 30 s (100 k-points, spin-polarised, 5 steps) on 16 vCPUs (AMD EPYC), summing to 94 s.", "Our DFT code, r²SCAN+rVV10 single point with band energies (14 atoms, 243 k-points, bands at 84 k-points, spin-polarised): 41 s on 16 vCPUs (AMD EPYC).", "Our DFT code, r²SCAN+rVV10 single point with density of states (14 atoms, 36 k-points, 288-point k-mesh for the density of states, spin-polarised): 19 s on 16 vCPUs (AMD EPYC).", "Our DFT code, r²SCAN+rVV10+SOC single point with density of states (14 atoms, 36 k-points, 288-point k-mesh for the density of states): 40 s on 16 vCPUs (AMD EPYC).", "Together these used 92 vCPU-minutes."]}}